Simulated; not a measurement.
{"formula": "Ba3IrZn2", "space_group": "Pnma", "property": "orbital make-up of the electronic states", "method": {"name": "r²SCAN, with Löwdin's projections of the states", "program": "our DFT code", "known_error": "In our tests on 61 crystals, our DFT code and VASP agreed within 0.05 eV on a centre and 1 point on a share nine times in ten, but another choice of orbitals often changes a share by 10 to 60% of itself, and typically moves a centre by 0.1 eV, or by 0.3 for an early metal's d and 0.7 for a metal's p."}, "notes": ["Our DFT code projects the states on free atoms' orbitals, made orthogonal by Löwdin's method, and our own script averages over energy, so counts and shares are approximate.", "A shell's centre is the mean energy of the middle 80% of its filled states, over all its element's atoms, and its marks are the means around their 10% and 90% points. Its count includes its share of the bonds, so a formally empty shell has one too.", "In our tests against measurement (in arXiv:1505.05245 and arXiv:2007.11150), r²SCAN put the d states of Zn and Cd 1.6 to 3.2 eV too high.", "Energies are from the Fermi level, and states are counted down to −12 eV, or −17 for Ba 5p and Zn 3d. A shell may have gaps between its marks, so its centre is a mean and needn't be a level. Weight in a distant band can pull a mark far out, and the centre too.", "Densities of states are of both spins, and are converged to about 5%, except beside narrow peaks and in dips. Those at the Fermi level are averaged over about 0.1 eV, so beside a steep edge they take in its tail.", "The rest of the states lies in shells that aren't named, such as most elements' outer s, or in no orbital, as between the atoms. Most metals' empty p shells aren't projected on, so their neighbours' counts and shares take in part of that weight.", "The empty d shell of Ba is projected on for the shares, and not for the counts.", "The d shell of Ba is wide enough to take in part of the neighbours' states, so its weight at the Fermi level can be too high.", "These states are calculated without spin–orbit coupling, which would split Ba 5p and Ir 5d."], "structure": {"cell": {"a": 13.489, "b": 4.482, "c": 13.566}, "sites": [["Ba", "4c", 0.0685, 0.25, 0.1295], ["Ba", "4c", 0.214, 0.25, 0.7997], ["Ba", "4c", 0.3908, 0.25, 0.0564], ["Ir", "4c", 0.1308, 0.25, 0.3702], ["Zn", "4c", 0.2813, 0.25, 0.4843], ["Zn", "4c", 0.4501, 0.25, 0.8219]], "relaxed_in": "r²SCAN", "starting_structure": "a calculated one from the Alexandria database"}, "values": {"filled_shells": {"Ba 5p": {"electrons_per_atom": 6.0, "centre_eV": -14.28, "lower_mark_eV": -14.6, "upper_mark_eV": -14.0}, "Ir 5d": {"electrons_per_atom": 8.8, "centre_eV": -2.13, "lower_mark_eV": -3.2, "upper_mark_eV": -1.4}, "Zn 3d": {"electrons_per_atom": 10.0, "centre_eV": -7.38, "lower_mark_eV": -7.5, "upper_mark_eV": -7.3}}, "states_at_the_fermi_level_per_eV_per_atom": 0.77, "mean_states_per_eV_per_atom_in_ranges_from_the_fermi_level": {"−1.5 to 0 eV": 0.47, "−0.3 to 0 eV": 0.53, "0 to 0.3 eV": 0.94, "0 to 1.5 eV": 1.14}, "shares_at_the_fermi_level_percent": {"Ba 5d": 60, "Ir 5d": 9, "the rest": 31}, "states_at_the_fermi_level_per_eV_per_atom_of_its_element": {"Ba 5d": 0.92, "Ir 5d": 0.42, "Zn 3d": 0.008}}, "ground_state": {"method": "r²SCAN", "program": "our DFT code", "energy_above_hull_meV_per_atom": 31, "magnetic_order": "none"}, "notes_on_the_results": {"notes": ["Within 1.5 eV of the Fermi level the density of states, per eV and atom and averaged over about 0.1 eV, is highest (1.42) at +1.05 eV. Within 1.5 eV of the Fermi level it is lowest (0.24) at −0.85 eV."]}, "run_times": {"this_property": ["Our DFT code, r²SCAN single point with density of states, 2 runs (24 atoms, 72 k-points, 375-point k-mesh for the density of states): 75 to 78 s each on 16 vCPUs (AMD EPYC).", "Of these, the runs added for the analysis of the shells (methods run: r²SCAN) used 20 vCPU-minutes.", "Of these, the runs added for the analysis of the Fermi level (methods run: r²SCAN) used 21 vCPU-minutes.", "A calculation may also rest on runs that weren't added for it."]}}